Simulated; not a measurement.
{"series": "Exchange of X in SiH3X with HF, in the gas", "what_changes": "the ligand X", "about": "These values are gathered from the members' own records, and the series may have further members that aren't given here. A pair of members is compared in the methods that have both. The methods disagree on it if two put it in opposite orders, each by more than any stated margin, and it's otherwise too close to tell if one is within that margin. Signs are counted likewise. A percentage is null where the mean size is within the margin. Agreement between methods doesn't show that they're right.", "quantities": [{"quantity": "the reaction's enthalpy at 298 K, in kJ/mol", "methods_and_checks": ["Single points, in Gaussian bases, on PBE0-D3(BJ) structures, with shared vibrational and spin–orbit terms. CCSD(T) is in a triple-zeta basis, with MP2's correction to quadruple zeta. A member may never have been made. The check that follows covers only the members that are marked as within it. On 30 measured exchange enthalpies (nearly all the mean, per ligand, of replacing all of a centre's halides, methyls or hydrides with HF or water), ωB97M-V is off by a mean of 5 kJ/mol (11%), and passes the marks that were set beforehand."], "members": [{"member": "SiH4 (X = H)", "note": "It's within the check.", "ωB97M-V": -110.1, "PBE0-D3(BJ)": -100.1, "r²SCAN-D4": -114.2, "ωB97M(2)": -109.4, "CCSD(T)": -111.6}, {"member": "SiH3Me (X = Me)", "note": "It's within the check.", "ωB97M-V": -126.8, "PBE0-D3(BJ)": -117.2, "r²SCAN-D4": -129.5, "ωB97M(2)": -127.7, "CCSD(T)": -129.3}, {"member": "SiH3(SiH3) (X = SiH3, silyl)", "ωB97M-V": -128.3, "PBE0-D3(BJ)": -104.7, "r²SCAN-D4": -120.8, "ωB97M(2)": -129.0, "CCSD(T)": -126.5}, {"member": "SiH3Cl (X = Cl)", "note": "It's within the check.", "ωB97M-V": -36.3, "PBE0-D3(BJ)": -28.3, "r²SCAN-D4": -36.8, "ωB97M(2)": -37.4, "CCSD(T)": -38.9}, {"member": "SiH3(NMe2) (X = NMe2, dimethylamido)", "ωB97M-V": -76.4, "PBE0-D3(BJ)": -70.4, "r²SCAN-D4": -79.3, "ωB97M(2)": -75.9, "CCSD(T)": -76.6}, {"member": "SiH3(NEt2) (X = NEt2, diethylamido)", "ωB97M-V": -83.2, "PBE0-D3(BJ)": -77.1, "r²SCAN-D4": -87.3, "ωB97M(2)": -83.0, "CCSD(T)": -82.9}, {"member": "SiH3(NiPr2) (X = NiPr2, diisopropylamido)", "ωB97M-V": -86.1, "PBE0-D3(BJ)": -80.2, "r²SCAN-D4": -90.7, "ωB97M(2)": -86.8, "CCSD(T)": -87.1}, {"member": "SiH3(NsBu2) (X = NsBu2, di-sec-butylamido)", "ωB97M-V": -84.1, "PBE0-D3(BJ)": -78.4, "r²SCAN-D4": -89.1, "ωB97M(2)": -85.0, "CCSD(T)": -85.0}, {"member": "SiH3(NSi2H6) (X = NSi2H6, disilylamido)", "ωB97M-V": -65.7, "PBE0-D3(BJ)": -59.0, "r²SCAN-D4": -68.0, "ωB97M(2)": -64.9, "CCSD(T)": -64.3}], "agreement": {"margin": 4.0, "all methods": {"on_each_member's_sign": {"agree": 9, "disagree": 0}, "on_each_pair's_order": {"agree": 32, "disagree": 0, "too_close_to_tell": 4}}, "PBE0-D3(BJ) against ωB97M-V": {"on_each_member's_sign": {"agree": 9, "disagree": 0}, "on_each_pair's_order": {"agree": 32, "disagree": 0, "too_close_to_tell": 4}, "mean_difference": 9.07, "mean_absolute_difference_as_percent_of_the_mean_size": 10.2, "mean_absolute_difference_in_changes_between_members_as_percent_of_their_mean_size": 15.0}, "r²SCAN-D4 against ωB97M-V": {"on_each_member's_sign": {"agree": 9, "disagree": 0}, "on_each_pair's_order": {"agree": 32, "disagree": 0, "too_close_to_tell": 4}, "mean_difference": -2.08, "mean_absolute_difference_as_percent_of_the_mean_size": 4.2, "mean_absolute_difference_in_changes_between_members_as_percent_of_their_mean_size": 10.8}, "ωB97M(2) against ωB97M-V": {"on_each_member's_sign": {"agree": 9, "disagree": 0}, "on_each_pair's_order": {"agree": 32, "disagree": 0, "too_close_to_tell": 4}, "mean_difference": -0.233, "mean_absolute_difference_as_percent_of_the_mean_size": 0.8, "mean_absolute_difference_in_changes_between_members_as_percent_of_their_mean_size": 2.6}, "CCSD(T) against ωB97M-V": {"on_each_member's_sign": {"agree": 9, "disagree": 0}, "on_each_pair's_order": {"agree": 32, "disagree": 0, "too_close_to_tell": 4}, "mean_difference": -0.578, "mean_absolute_difference_as_percent_of_the_mean_size": 1.5, "mean_absolute_difference_in_changes_between_members_as_percent_of_their_mean_size": 5.4}}}, {"quantity": "the saddle point's enthalpy over the separate reactants at 298 K, in kJ/mol", "methods_and_checks": ["Single points, in Gaussian bases, on PBE0-D3(BJ) structures, with shared vibrational and spin–orbit terms. CCSD(T) is in a triple-zeta basis, with MP2's correction to quadruple zeta. A member may never have been made. The check that follows covers only the members that are marked as within it. A check on 9 measured activation energies (of β-hydride elimination from alkyls of B, Al and Ga, and of the decay of SiH4, Si2H6 and GeH4) missed its marks, as only 5 gave a saddle in PBE0. With ωB97M-V added for such saddles, 9 of the same cases give one, and ωB97M-V is off by a mean of 10 kJ/mol (6.3%), and most on Si2H6, whose saddle lies under its products. Its changes between like molecules are 83% off, and too few are clear for a verdict. Any complex of the two reactants isn't calculated here. Where a Lewis acid meets a base such as NH3 or H2O, the barrier from their complex can be higher by 100 kJ/mol or more."], "members": [{"member": "SiH4 (X = H)", "ωB97M-V": 128.3, "PBE0-D3(BJ)": 122.7, "r²SCAN-D4": 112.6, "ωB97M(2)": 135.6, "CCSD(T)": 141.1}, {"member": "SiH3Me (X = Me)", "ωB97M-V": 144.8, "PBE0-D3(BJ)": 138.7, "r²SCAN-D4": 129.4, "ωB97M(2)": 153.2, "CCSD(T)": 158.2}, {"member": "SiH3(SiH3) (X = SiH3, silyl)", "ωB97M-V": 140.1, "PBE0-D3(BJ)": 135.6, "r²SCAN-D4": 123.5, "ωB97M(2)": 148.8, "CCSD(T)": 156.0}, {"member": "SiH3Cl (X = Cl)", "ωB97M-V": 101.8, "PBE0-D3(BJ)": 99.0, "r²SCAN-D4": 90.9, "ωB97M(2)": 110.4, "CCSD(T)": 114.5}, {"member": "SiH3(NMe2) (X = NMe2, dimethylamido)", "ωB97M-V": 2.8, "PBE0-D3(BJ)": 0.0, "r²SCAN-D4": -7.4, "ωB97M(2)": 4.9, "CCSD(T)": 10.5}, {"member": "SiH3(NEt2) (X = NEt2, diethylamido)", "ωB97M-V": 3.6, "PBE0-D3(BJ)": 1.1, "r²SCAN-D4": -6.0, "ωB97M(2)": 6.6, "CCSD(T)": 12.2}, {"member": "SiH3(NiPr2) (X = NiPr2, diisopropylamido)", "ωB97M-V": 5.2, "PBE0-D3(BJ)": 3.5, "r²SCAN-D4": -4.1, "ωB97M(2)": 8.4, "CCSD(T)": 14.2}, {"member": "SiH3(NsBu2) (X = NsBu2, di-sec-butylamido)", "ωB97M-V": 3.0, "PBE0-D3(BJ)": 2.5, "r²SCAN-D4": -6.0, "ωB97M(2)": 6.5, "CCSD(T)": 12.4}, {"member": "SiH3(NSi2H6) (X = NSi2H6, disilylamido)", "ωB97M-V": 55.9, "PBE0-D3(BJ)": 51.6, "r²SCAN-D4": 45.9, "ωB97M(2)": 61.2, "CCSD(T)": 67.5}], "agreement": {"margin": 4.0, "all methods": {"on_each_member's_sign": {"agree": 5, "disagree": 4}, "on_each_pair's_order": {"agree": 29, "disagree": 0, "too_close_to_tell": 7}}, "PBE0-D3(BJ) against ωB97M-V": {"on_each_member's_sign": {"agree": 5, "disagree": 0, "too_close_to_tell": 4}, "on_each_pair's_order": {"agree": 29, "disagree": 0, "too_close_to_tell": 7}, "mean_difference": -3.42, "mean_absolute_difference_as_percent_of_the_mean_size": 5.3, "mean_absolute_difference_in_changes_between_members_as_percent_of_their_mean_size": 3.0}, "r²SCAN-D4 against ωB97M-V": {"on_each_member's_sign": {"agree": 5, "disagree": 1, "too_close_to_tell": 3}, "on_each_pair's_order": {"agree": 30, "disagree": 0, "too_close_to_tell": 6}, "mean_difference": -11.9, "mean_absolute_difference_as_percent_of_the_mean_size": 18.2, "mean_absolute_difference_in_changes_between_members_as_percent_of_their_mean_size": 4.7}, "ωB97M(2) against ωB97M-V": {"on_each_member's_sign": {"agree": 6, "disagree": 0, "too_close_to_tell": 3}, "on_each_pair's_order": {"agree": 30, "disagree": 0, "too_close_to_tell": 6}, "mean_difference": 5.57, "mean_absolute_difference_as_percent_of_the_mean_size": 8.6, "mean_absolute_difference_in_changes_between_members_as_percent_of_their_mean_size": 4.3}, "CCSD(T) against ωB97M-V": {"on_each_member's_sign": {"agree": 6, "disagree": 0, "too_close_to_tell": 3}, "on_each_pair's_order": {"agree": 29, "disagree": 0, "too_close_to_tell": 7}, "mean_difference": 11.2, "mean_absolute_difference_as_percent_of_the_mean_size": 17.3, "mean_absolute_difference_in_changes_between_members_as_percent_of_their_mean_size": 4.4}}}]}